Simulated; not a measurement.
{"formula": "Ba2CoTaO6", "space_group": "Immm", "property": "phonon spectrum", "method": {"name": "harmonic phonons by finite displacements in r²SCAN+U", "program": "Our DFT code for the forces and phonopy 4.13 for the interpolation, with our own scripts for the force constants and sums", "known_error": "In our tests of r²SCAN, 11 of 136 crystals with a measured structure had an imaginary mode, and in 7 crystals whose lowest mode was at 20i to 73i cm⁻¹, VASP's lay within 9 cm⁻¹ of it."}, "notes": ["The force constants are from frozen waves at 6 distinct wavevectors, on a superlattice that is at least 11 Å across.", "Its magnetic state has less symmetry than its space group, as has any distortion that comes with it, which can split modes, and where it makes two kinds of one named point, the softer is listed.", "The LO–TO splitting is from Born charges and ε∞ found by perturbation theory in our DFT code with PBEsol+U, on the crystal as relaxed in PBEsol+U, with a U of 3.32 eV on Co, so the longitudinal modes and the highest frequency are less sure than the rest.", "The zone's boundary is listed only where a wave doubles the cell.", "The dispersion's lines are in the reciprocal axes of the conventional cell, and run from Γ up to the wave that doubles the primitive cell. A point with * is interpolated, which is least sure for the lowest branches, and can make a real mode imaginary. At ζ = 0 the longitudinal modes have their shift for that direction. The moments make some equivalent directions unlike. Each line is only one of those, and its indices don't say which.", "A negative frequency is an imaginary one.", "Wavevectors q are in the reciprocal axes of the conventional cell.", "The values leave out spin–orbit coupling.", "The remaining notes are on the crystal's structure and ground state.", "In our tests on oxides, the gap in r²SCAN with a U missed measured ones by 0.5 eV on average, and was about as often too wide as too narrow.", "r²SCAN+U can choose the wrong magnetic order, or give one to a crystal that really has none.", "With a U, an order of the d orbitals can distort a crystal far more than it really does."], "caution": "Some of these results are doubtful; see the notes after them.", "structure": {"cell": {"a": 5.661, "b": 5.711, "c": 8.184}, "sites": [["Ba", "4i", 0, 0, 0.2491], ["Co", "2b", 0, 0.5, 0.5], ["Ta", "2d", 0.5, 0, 0.5], ["O", "4j", 0.5, 0, 0.257], ["O", "8n", 0.25, 0.2524, 0]], "relaxed_in": "r²SCAN+U (U = 2.3 eV on Co)", "starting_structure": "a calculated one from the Open Quantum Materials Database"}, "values": {"has_imaginary_modes": true, "most_imaginary_frequency_cm-1": -530, "most_imaginary_at": "q = (1/2, 0, 1/2)", "highest_frequency_cm-1": 781, "optical_frequencies_at_gamma_cm-1": [126, 128, 129, 130, 140, 145, 152, 157, 159, 168, 182, 199, 204, 269, 271, 274, 279, 285, 294, 408, 412, 419, 506, 509, 511, 514, 781], "frequencies_at_zone_boundary_cm-1": {"q = (1/2, 0, 1/2)": [-530, 84, 90, 101, 104, 107, 112, 161, 165, 180, 189, 200, 221, 238, 239, 269, 274, 276, 304, 351, 374, 381, 384, 430, 452, 465, 542, 544, 681, 759], "q = (0, 1/2, 1/2)": [-506, 84, 89, 101, 104, 106, 113, 160, 167, 179, 190, 197, 221, 245, 246, 252, 264, 271, 304, 349, 374, 385, 388, 430, 451, 463, 528, 547, 682, 761], "q = (0, 0, 1)": [-344, 93, 94, 103, 103, 104, 106, 131, 142, 151, 174, 178, 179, 229, 254, 258, 283, 286, 315, 352, 359, 359, 361, 425, 458, 489, 492, 495, 676, 756], "q = (1/2, 1/2, 0)": [89, 93, 102, 104, 104, 105, 123, 133, 135, 186, 202, 206, 228, 260, 275, 286, 308, 317, 350, 355, 359, 360, 439, 446, 452, 466, 486, 491, 679, 742]}, "dispersion_cm-1": {"(ζ, 0, 0)": {"ζ = 0": [0, 0, 0, 126, 128, 129, 140, 140, 145, 157, 159, 168, 182, 199, 204, 266, 269, 271, 279, 285, 291, 408, 412, 419, 422, 509, 511, 514, 628, 781], "ζ = 1/2*": [-501, 77, 89, 103, 104, 117, 118, 147, 160, 165, 192, 202, 213, 236, 250, 259, 271, 304, 312, 349, 365, 375, 392, 436, 446, 491, 504, 541, 698, 759], "ζ = 7/12*": [-502, 83, 91, 102, 102, 114, 116, 147, 156, 175, 195, 205, 227, 229, 242, 266, 276, 309, 323, 346, 362, 366, 385, 437, 449, 487, 500, 535, 700, 758], "ζ = 1": [-344, 93, 94, 103, 103, 104, 106, 131, 142, 151, 174, 178, 179, 229, 254, 258, 283, 286, 315, 352, 359, 359, 361, 425, 458, 489, 492, 495, 676, 756]}, "(0, ζ, 0)": {"ζ = 0": [0, 0, 0, 126, 128, 129, 130, 141, 145, 152, 157, 159, 168, 182, 204, 269, 271, 274, 279, 285, 294, 408, 412, 416, 419, 506, 509, 511, 637, 781], "ζ = 1/2*": [-508, 77, 88, 100, 105, 116, 121, 147, 164, 166, 192, 202, 220, 226, 245, 255, 271, 300, 310, 333, 375, 381, 389, 437, 445, 499, 504, 530, 693, 761], "ζ = 7/12*": [-509, 84, 89, 100, 103, 112, 122, 147, 161, 174, 194, 204, 223, 234, 238, 263, 269, 304, 322, 340, 363, 376, 383, 438, 449, 497, 501, 524, 697, 756], "ζ = 1": [-344, 93, 94, 103, 103, 104, 106, 131, 142, 151, 174, 178, 179, 229, 254, 258, 283, 286, 315, 352, 359, 359, 361, 425, 458, 489, 492, 495, 676, 756]}, "(0, 0, ζ)": {"ζ = 0": [0, 0, 0, 126, 128, 129, 130, 140, 147, 152, 157, 159, 168, 182, 199, 251, 269, 274, 279, 285, 294, 408, 412, 418, 419, 506, 509, 514, 616, 781], "ζ = 1/2*": [-210, 67, 69, 96, 115, 115, 116, 121, 139, 161, 164, 167, 204, 208, 216, 220, 278, 289, 296, 300, 303, 399, 400, 426, 439, 492, 499, 506, 651, 769], "ζ = 1": [-344, 93, 94, 103, 103, 104, 106, 131, 142, 151, 174, 178, 179, 229, 254, 258, 283, 286, 315, 352, 359, 359, 361, 425, 458, 489, 492, 495, 676, 756]}}, "density_of_states": {"bin_width_cm-1": 40, "percent_of_modes": [0, 2, 16, 8, 9, 8, 8, 8, 5, 7, 4, 6, 5, 3, 0, 0, 1, 2, 2, 2], "percent_imaginary": 3.1}, "mean_frequency_cm-1": null, "zero_point_energy_meV_per_atom": null, "vibrational_entropy_J_per_K_mol_atoms": null, "isochoric_heat_capacity_J_per_K_mol_atoms": null}, "ground_state": {"method": "r²SCAN+U", "program": "our DFT code", "energy_above_hull_meV_per_atom": 32, "magnetic_order": "antiferromagnetic", "kind_of_order_is_decided_in_this_method": false}, "notes_on_the_results": {"notes": ["There are imaginary modes at 4 of the 6 wavevectors that were calculated. The lowest calculated mode is 530i cm⁻¹ at q = (1/2, 0, 1/2). It has 94% of its kinetic energy on O. O moves furthest. So the crystal, as calculated, would distort at 0 K.", "The optical frequencies at Γ are without the shift of the longitudinal modes, which takes none above the highest.", "The sums over the modes don't count as values, since they need every mode to be real. With every imaginary mode, which is 3.1% of all, taken as a real one of the same size, the sums over the zone give a mean frequency of 297 cm⁻¹, a zero-point energy of 55.2 meV per atom, and at 298 K an entropy of 23.1 and a heat capacity of 20.5 J/(K·mol of atoms). The lowest gap in the spectrum runs from 549 to 616 cm⁻¹.", "In a magnet with a gap, an imaginary mode of over half the spectrum's highest frequency may mean that the electrons' calculated state is itself unstable, or nearly so, to another order of charges or orbitals. Its size may then be far off, and it needn't show that the real crystal distorts.", "The forces are those of its calculated antiferromagnetic order at 0 K.", "Its d or f orbitals are ordered, and how its modes split depends on which of their states the search found.", "The remaining notes are on the crystal's structure and ground state.", "The crystal's structure is within 0.1 Å of space group I4/mmm.", "The crystal's relaxation began in space group I4/mmm with 10 atoms in the primitive cell, and didn't keep that symmetry.", "The crystal lies 32 meV per atom above another structure of this formula, one built by analogy with a form of Ba₂CrTaO₆, in space group P6_3/mmc."]}, "run_times": {"this_property": ["Our DFT code, r²SCAN+U single point, 85 runs (spin-polarised): from 26 s (20 atoms, 96 k-points) to 4.3 min (40 atoms, 48 k-points) on 16 vCPUs, summing to 2.3 h.", "Our DFT code, PBEsol+U single point, 4 runs (20 atoms, spin-polarised): from 8 s (24 k-points, light settings) to 18 s (32 k-points) on 4 vCPUs (Intel Xeon), summing to 54 s.", "Our DFT code, PBEsol+U single point (20 atoms, 192 k-points, spin-polarised): 14 s on 16 vCPUs (AMD EPYC).", "Our DFT code, PBEsol+U search for the lowest filling of the orbitals, 2 runs (20 atoms, 15 k-points, spin-polarised, light settings): 8 to 72 s each on 4 vCPUs (Intel Xeon).", "Our DFT code, PBEsol+U relaxation, 2 runs (20 atoms, spin-polarised): 31 s (160 k-points, 2 steps) and 38 s (72 k-points, 7 steps) on 16 vCPUs (Intel Xeon).", "Our DFT code, PBEsol+U single point with band energies, 3 runs (20 atoms, 160 k-points, spin-polarised): from 16 s (bands at 20 k-points) to 28 s (bands at 154 k-points) on 16 vCPUs (AMD EPYC), summing to 65 s.", "Our DFT code, PBEsol+U DFPT permittivity and Born charges with their ground state (20 atoms, 98 k-points, further k-points of its own for the field's response, spin-polarised): 9.6 min on 16 vCPUs (Intel Xeon).", "phonopy, phonon spectrum and thermal properties from given force constants (10 atoms): 6 s on 4 vCPUs (AMD EPYC).", "phonopy, phonon density of states from given force constants (10 atoms): 3 s on 4 vCPUs (AMD EPYC).", "phonopy, phonon dispersion from given force constants (10 atoms): 2 s on 4 vCPUs (AMD EPYC).", "Together these used 40 vCPU-hours."]}}